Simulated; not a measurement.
{"formula": "Cr2Ru5", "space_group": "C2/c", "property": "Mössbauer parameters", "of": {"nucleus": "99Ru"}, "method": {"name": "r²SCAN", "program": "dft", "known_error": "In our tests its isomer shifts missed 11 measured ones by 0.06 mm/s on average, of a range of 1.9."}, "notes": ["The parameters are for atoms at rest. Velocities are for the γ ray of 89.4 keV. The coupling is eQVzz, for the excited level's tabulated quadrupole moment Q of +231 mb (Stone, IAEA, INDC(NDS)-0833, 2021). A site's number counts its element's sites in the structure's order.", "The hyperfine field rests on the calculated magnetic order, leaves out its orbital and dipolar parts, which can be as large, and isn't given as a value. In our tests on two oxides, with parallel spins, it was 0.9 and 2.9 times the measured one.", "The isomer shift is against Ru metal, from the density at the nucleus by a straight line that is fitted to the measured shifts of 11 sites. Four of those are complex ions, which we calculated in salts of our own choice. We haven't compared this nucleus's calculated couplings with measured ones.", "The gradients are those of the magnetic state, whose order, uneven filling of the orbitals or slight distortion can give a site a gradient or an asymmetry that the structure's symmetry forbids.", "Where the asymmetry is near 1, the signs and Vzz's axis say little.", "A range runs over a site's atoms, which the magnetic state makes differ.", "The remaining notes are on the crystal's structure and ground state.", "r²SCAN puts the magnetic metals Cr, Fe and Co too low in energy beside many of their compounds, so one that has been made can seem unstable, most of all where that element is among its competing phases.", "r²SCAN can give a metal moments that are too large, or that the real one lacks, and can choose the wrong order."], "caution": "The crystal's structure or ground state is in some doubt; see the notes after the results.", "values": {"sites": {"Ru1": {"isomer_shift_mm_per_s": 0.08, "quadrupole_coupling_mm_per_s": 0.07, "Vzz_1e21_V_per_m2": 0.88, "asymmetry": 0.51, "Vzz_axis": "at 70° to its shortest bond (to Ru)", "contact_hyperfine_field_T": null}, "Ru2": {"isomer_shift_mm_per_s": 0.08, "quadrupole_coupling_mm_per_s": {"from": -0.08, "to": 0.08}, "Vzz_1e21_V_per_m2": {"from": -1.02, "to": 0.97}, "asymmetry": {"from": 0.21, "to": 0.6}, "contact_hyperfine_field_T": null}, "Ru3": {"isomer_shift_mm_per_s": 0.07, "quadrupole_coupling_mm_per_s": {"from": -0.11, "to": -0.09}, "Vzz_1e21_V_per_m2": {"from": -1.48, "to": -1.16}, "asymmetry": {"from": 0.2, "to": 0.95}, "contact_hyperfine_field_T": null}}, "mean_isomer_shift_mm_per_s": 0.07}, "structure": {"cell": {"a": 11.76, "b": 4.647, "c": 6.861, "beta": 95.08}, "sites": [["Cr", "8f", 0.0716, 0.1658, 0.1087], ["Ru", "4e", 0, 0.6684, 0.25], ["Ru", "8f", 0.1444, 0.333, 0.4664], ["Ru", "8f", 0.2121, 0.165, 0.8193]], "relaxed_in": "r²SCAN", "starting_structure": "a calculated one from the Alexandria database"}, "ground_state": {"method": "r²SCAN", "program": "dft", "energy_above_hull_meV_per_atom": 67, "magnetic_order": "antiferromagnetic"}, "notes_on_the_results": {"notes": ["At Ru1 the calculation gives a contact hyperfine field of size 0.2 T.", "At Ru2 the calculation gives a contact hyperfine field of size 0.0 to 0.2 T.", "At Ru3 the calculation gives a contact hyperfine field of size 3.4 to 6.8 T.", "By Löwdin's projections, Ru1's d orbitals hold 7.27 electrons, and dxy + dx²−y² − (dxz + dyz)/2 − dz² is −0.07, with z along the axis of Vzz; Ru2's d orbitals hold 7.25 electrons, and dxy + dx²−y² − (dxz + dyz)/2 − dz² is −0.03, with z along the axis of Vzz; Ru3's d orbitals hold 7.23 electrons, and dxy + dx²−y² − (dxz + dyz)/2 − dz² is −0.05, with z along the axis of Vzz. These counts move charge from anions to cations, so they compare only between sites with like neighbours, and to about 0.03 electron. A positive imbalance makes Vzz more positive, but uneven p orbitals, which aren't counted, often outweigh it.", "The remaining notes are on the crystal's structure and ground state.", "In its magnetic order, a distortion strains the crystal by up to 0.3% and shifts atoms by up to 0.02 Å, which is averaged out in the structure that is given."]}, "run_times": {"this_property": ["r²SCAN single point with electric field gradients, 2 runs (28 atoms, spin-polarised): 1.8 min (144 k-points) and 5.2 min (280 k-points) on 16 vCPUs (AMD EPYC).", "r²SCAN single point (28 atoms, 280 k-points, spin-polarised): 6.3 min on 16 vCPUs (AMD EPYC).", "Together these used 3.6 vCPU-hours."]}}